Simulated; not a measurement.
{"formula": "AlCrSe3", "space_group": "Pnma", "property": "relaxed structure and formation energy", "method": {"name": "r²SCAN", "program": "dft", "known_error": "On compounds other than oxides and halides in our tests, it missed measured formation enthalpies by 0.06 eV per atom and volumes by 1.6% on average. Its competing phases and elements may have used one too. Put on one zero, their energies agreed within 0.13 meV per atom in nine of ten, but about one magnetic run in fifty ended in another state."}, "notes": ["A learned potential took the relaxation's first steps, and DFT finished it. No distortion of lower symmetry was looked for, except any that an order of spins or orbitals brings, so the crystal may be unstable against one.", "The hull is built from a list of measured and predicted phases of these elements, in the same method. Most of those were relaxed by a learned potential and then loosely by DFT, which in a few left the potential's cell as it was.", "In our tests the cohesive energies of 22 transition metals missed by 0.4 eV per atom on average, and a compound carries its elements' errors in proportion.", "A label such as Se1 counts that element's sites, in the structure's order.", "The formation energy is relative to fcc Al, antiferromagnetic bcc Cr and trigonal Se.", "Our list of phases has no other structure of this formula, so none was compared.", "r²SCAN can choose the wrong magnetic order, or give one to a crystal that really has none."], "caution": "Some of these results are doubtful; see the notes after them.", "structure": {"cell": {"a": 10.248, "b": 3.756, "c": 12.445}, "sites": [["Al", "4c", 0.2324, 0.25, 0.2072], ["Cr", "4c", 0.4038, 0.25, 0.8897], ["Se", "4c", 0.2656, 0.25, 0.3947], ["Se", "4c", 0.4077, 0.25, 0.6802], ["Se", "4c", 0.4252, 0.25, 0.0961]], "relaxed_in": "r²SCAN", "before_relaxation": {"source": "a guess, made by putting other elements into another crystal's structure, and relaxing or resizing it with learned potentials", "space_group": "Pnma", "cell": {"a": 10.232, "b": 3.764, "c": 12.45}, "sites": [["Al", "4c", 0.2314, 0.25, 0.2072], ["Cr", "4c", 0.404, 0.25, 0.8902], ["Se", "4c", 0.2657, 0.25, 0.3945], ["Se", "4c", 0.4087, 0.25, 0.681], ["Se", "4c", 0.4244, 0.25, 0.0961]]}}, "values": {"formation_energy_eV_per_atom": -0.952, "energy_above_hull_meV_per_atom": 0, "cohesive_energy_eV_per_atom": 3.88, "band_gap_eV": 1.49, "gap_is_direct": true, "least_direct_gap_eV": 1.49, "density_g_per_cm3": 4.38, "volume_Å3_per_atom": 23.95, "magnetic_order": "ferromagnetic", "kind_of_order_is_decided_in_this_method": false, "net_moment_μB_per_formula_unit": 3.0, "dimensions_of_bonding": 3, "is_polar": false, "nearest_neighbours_Å": {"Al–Se": 2.36, "Cr–Se": 2.56}, "neighbours": {"Al": "4 Se (1 at 2.36, 2 at 2.39 and 1 at 2.41 Å) [AlSe₄ tetrahedron, angles 103 to 117°]", "Cr": "6 Se at 2.56 to 2.61 Å [CrSe₆ octahedron, angles 83 to 94°]", "Se1": "1 Al at 2.36 Å and 2 Cr at 2.56 Å", "Se2": "2 Al at 2.39 Å and 1 Cr at 2.61 Å", "Se3": "1 Al at 2.41 Å and 3 Cr (2 at 2.57 and 1 at 2.58 Å)"}, "shortest_distances_of_other_pairs_Å": {"Al–Cr": 3.26, "Al–Al": 3.76, "Cr–Cr": 3.76}, "lowest_mixture_of_other_formulas": [{"formula": "Al2Se3", "space_group": "Cc", "share_of_atoms": 0.5, "formation_energy_eV_per_atom": -1.006, "structure_is_from": "the Materials Project"}, {"formula": "Cr2Se3", "space_group": "R-3", "share_of_atoms": 0.5, "formation_energy_eV_per_atom": -0.834, "structure_is_from": "the Materials Project"}], "energy_above_that_mixture_meV_per_atom": -32}, "notes_on_the_results": {"notes": ["Through its 4 Se, Al shares edges with 2 Cr, and corners with 2 Al (Al–Se–Al 104°) and 3 Cr. Through its 6 Se, Cr shares edges with 2 Al and 4 Cr, and corners with 3 Al.", "The relaxed crystal is itself among the listed phases, one built by analogy with a form of GaCrSe₃.", "The magnetic order is undecided, since the lowest states are too close to rank with confidence.", "The band gap is direct, at Γ. Both edges of the gap belong to the majority spin.", "Without a U, the gap in r²SCAN of a compound with moments on an open d shell can be several times too narrow."]}, "run_times": {"relaxation_and_ground_state": ["The learned potential PET-OMat, first guess at the structure, which DFT may not use (20 atoms): 8 s on 4 vCPUs (Intel Xeon).", "r²SCAN single point, 11 runs (20 atoms): from 14 s (20 k-points, light settings) to 37 s (20 k-points, spin-polarised, light settings) on 4 vCPUs (AMD EPYC), summing to 4.9 min.", "r²SCAN single point, 8 runs (spin-polarised): from 17 s (40 atoms, 12 k-points, light settings) to 53 s (80 atoms, 8 k-points, light settings) on 16 vCPUs (AMD EPYC), summing to 3.2 min.", "r²SCAN relaxation (20 atoms, 20 k-points, spin-polarised, 5 steps): 23 s on 16 vCPUs (AMD EPYC).", "r²SCAN single point with band energies, 2 runs (20 atoms, 84 k-points, spin-polarised): 30 s (bands at 5 k-points) and 51 s (bands at 63 k-points) on 16 vCPUs (AMD EPYC).", "Together these used 99 vCPU-minutes."]}}